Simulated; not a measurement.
{"series": "ZrO2 with 2 X on cation sites and 2 uncompensated anion vacancies, in a cell of 32 formula units, stress-free", "what_changes": "the element X", "about": "These values are gathered from the members' own records, and the series may have further members that aren't given here. A pair of members is compared in the methods that have both. The methods disagree on it if two put it in opposite orders, each by more than any stated margin, and it's otherwise too close to tell if one is within that margin. Signs are counted likewise. A percentage is null where the mean size is within the margin. Agreement between methods doesn't show that they're right.", "quantities": [{"quantity": "the monoclinic (P2₁/c) phase's energy over the polar phase's, in meV per formula unit", "methods_and_checks": ["DFT, from structures that the learned potential PET-MAD proposed. Each semilocal functional has its own relaxations, and any other method is a single point on those of r²SCAN+rVV10. The nearest checks against measurements follow, for r²SCAN+rVV10. The tetragonal phase's energy over the monoclinic's at 0 K, against the heats of that change in hot HfO2 and ZrO2: 28% too high on 2 values (mark 30%); the change is 98% off. This missed our marks. Whether the dopants with which one lab found a high remanent polarisation (Y, La, Sr, Ba, Nd, Sm and Er) favour polar over monoclinic HfO2, at 6.25%, more than those with a low one (Al, Ga, In, Mg, Co and Ni): 42 of 42 pairs go the right way. This met our marks. The order within either group wasn't tested. Which way HfO2's phases move with more Y, Sr, Ba, Mg or Ce, against experiment: 5 of 6 go the right way. This met our marks. The wrong one is Mg's."], "members": [{"member": "Si", "r²SCAN+rVV10": -17.6, "r²SCAN": -36.1, "PBEsol": -34.1, "LDA": -18.0, "HSE06": -50.8}, {"member": "Ge", "r²SCAN+rVV10": -16.8, "r²SCAN": -30.8, "PBEsol": -35.6, "LDA": -24.8, "HSE06": -43.3}, {"member": "Sn", "r²SCAN+rVV10": -16.3, "r²SCAN": -28.5, "PBEsol": -32.1, "LDA": -21.8, "HSE06": -36.7}], "agreement": {"margin": 2.0, "all methods": {"on_each_member's_sign": {"agree": 3, "disagree": 0}, "on_each_pair's_order": {"agree": 0, "disagree": 2, "too_close_to_tell": 1}}, "r²SCAN against r²SCAN+rVV10": {"on_each_member's_sign": {"agree": 3, "disagree": 0}, "on_each_pair's_order": {"agree": 0, "disagree": 0, "too_close_to_tell": 3}, "mean_difference": -14.9, "mean_absolute_difference_as_percent_of_the_mean_size": 88.2, "mean_absolute_difference_in_changes_between_members_as_percent_of_their_mean_size": null}, "PBEsol against r²SCAN+rVV10": {"on_each_member's_sign": {"agree": 3, "disagree": 0}, "on_each_pair's_order": {"agree": 0, "disagree": 0, "too_close_to_tell": 3}, "mean_difference": -17.0, "mean_absolute_difference_as_percent_of_the_mean_size": 100.8, "mean_absolute_difference_in_changes_between_members_as_percent_of_their_mean_size": null}, "LDA against r²SCAN+rVV10": {"on_each_member's_sign": {"agree": 3, "disagree": 0}, "on_each_pair's_order": {"agree": 0, "disagree": 0, "too_close_to_tell": 3}, "mean_difference": -4.63, "mean_absolute_difference_as_percent_of_the_mean_size": 27.4, "mean_absolute_difference_in_changes_between_members_as_percent_of_their_mean_size": null}, "HSE06 against r²SCAN+rVV10": {"on_each_member's_sign": {"agree": 3, "disagree": 0}, "on_each_pair's_order": {"agree": 0, "disagree": 0, "too_close_to_tell": 3}, "mean_difference": -26.7, "mean_absolute_difference_as_percent_of_the_mean_size": 158.0, "mean_absolute_difference_in_changes_between_members_as_percent_of_their_mean_size": null}}}, {"quantity": "the tetragonal (P4₂/nmc) phase's energy over the polar phase's, in meV per formula unit", "methods_and_checks": ["DFT, from structures that the learned potential PET-MAD proposed. Each semilocal functional has its own relaxations, and any other method is a single point on those of r²SCAN+rVV10. The nearest checks against measurements follow, for r²SCAN+rVV10. The tetragonal phase's energy over the monoclinic's at 0 K, against the heats of that change in hot HfO2 and ZrO2: 28% too high on 2 values (mark 30%); the change is 98% off. This missed our marks. Whether the dopants with which one lab found a high remanent polarisation (Y, La, Sr, Ba, Nd, Sm and Er) favour polar over monoclinic HfO2, at 6.25%, more than those with a low one (Al, Ga, In, Mg, Co and Ni): 42 of 42 pairs go the right way. This met our marks. The order within either group wasn't tested. Which way HfO2's phases move with more Y, Sr, Ba, Mg or Ce, against experiment: 5 of 6 go the right way. This met our marks. The wrong one is Mg's."], "members": [{"member": "Si", "r²SCAN+rVV10": -27.0, "r²SCAN": -22.1, "PBEsol": -17.3, "LDA": -34.0, "HSE06": -20.1}, {"member": "Ge", "r²SCAN+rVV10": -16.0, "r²SCAN": -8.8, "PBEsol": -12.7, "LDA": -29.7, "HSE06": -5.9}, {"member": "Sn", "r²SCAN+rVV10": 5.4, "r²SCAN": 9.0, "PBEsol": 6.0, "LDA": -8.0, "HSE06": 9.9}], "agreement": {"margin": 2.0, "all methods": {"on_each_member's_sign": {"agree": 2, "disagree": 1}, "on_each_pair's_order": {"agree": 3, "disagree": 0}}, "r²SCAN against r²SCAN+rVV10": {"on_each_member's_sign": {"agree": 3, "disagree": 0}, "on_each_pair's_order": {"agree": 3, "disagree": 0}, "mean_difference": 5.23, "mean_absolute_difference_as_percent_of_the_mean_size": 32.4, "mean_absolute_difference_in_changes_between_members_as_percent_of_their_mean_size": 11.1}, "PBEsol against r²SCAN+rVV10": {"on_each_member's_sign": {"agree": 3, "disagree": 0}, "on_each_pair's_order": {"agree": 3, "disagree": 0}, "mean_difference": 4.53, "mean_absolute_difference_as_percent_of_the_mean_size": 28.1, "mean_absolute_difference_in_changes_between_members_as_percent_of_their_mean_size": 28.1}, "LDA against r²SCAN+rVV10": {"on_each_member's_sign": {"agree": 2, "disagree": 1}, "on_each_pair's_order": {"agree": 3, "disagree": 0}, "mean_difference": -11.4, "mean_absolute_difference_as_percent_of_the_mean_size": 70.5, "mean_absolute_difference_in_changes_between_members_as_percent_of_their_mean_size": 20.7}, "HSE06 against r²SCAN+rVV10": {"on_each_member's_sign": {"agree": 3, "disagree": 0}, "on_each_pair's_order": {"agree": 3, "disagree": 0}, "mean_difference": 7.17, "mean_absolute_difference_as_percent_of_the_mean_size": 44.4, "mean_absolute_difference_in_changes_between_members_as_percent_of_their_mean_size": 17.3}}}, {"quantity": "the polar phase's gap, in eV", "methods_and_checks": ["DFT, from structures that the learned potential PET-MAD proposed. Each semilocal functional has its own relaxations, and any other method is a single point on those of r²SCAN+rVV10. The gap counts a defect's level. The nearest checks against measurements follow. The HSE06 gap, against a film of Hf0.5Zr0.5O2: 6% too high on 1 value (mark 10%). This met our marks."], "members": [{"member": "Si", "r²SCAN+rVV10": 1.39, "r²SCAN": 1.42, "PBEsol": 1.06, "LDA": 0.99, "HSE06": 2.03}, {"member": "Ge", "r²SCAN+rVV10": 2.87, "r²SCAN": 2.96, "PBEsol": 2.45, "LDA": 2.33, "HSE06": 3.61}, {"member": "Sn", "r²SCAN+rVV10": 2.75, "r²SCAN": 2.77, "PBEsol": 2.36, "LDA": 2.34, "HSE06": 3.39}], "agreement": {"margin": 0.03, "all methods": {"on_each_member's_sign": {"agree": 3, "disagree": 0}, "on_each_pair's_order": {"agree": 2, "disagree": 0, "too_close_to_tell": 1}}, "r²SCAN against r²SCAN+rVV10": {"on_each_member's_sign": {"agree": 3, "disagree": 0}, "on_each_pair's_order": {"agree": 3, "disagree": 0}, "mean_difference": 0.0467, "mean_absolute_difference_as_percent_of_the_mean_size": 2.0, "mean_absolute_difference_in_changes_between_members_as_percent_of_their_mean_size": 4.7}, "PBEsol against r²SCAN+rVV10": {"on_each_member's_sign": {"agree": 3, "disagree": 0}, "on_each_pair's_order": {"agree": 3, "disagree": 0}, "mean_difference": -0.38, "mean_absolute_difference_as_percent_of_the_mean_size": 16.3, "mean_absolute_difference_in_changes_between_members_as_percent_of_their_mean_size": 6.1}, "LDA against r²SCAN+rVV10": {"on_each_member's_sign": {"agree": 3, "disagree": 0}, "on_each_pair's_order": {"agree": 2, "disagree": 0, "too_close_to_tell": 1}, "mean_difference": -0.45, "mean_absolute_difference_as_percent_of_the_mean_size": 19.3, "mean_absolute_difference_in_changes_between_members_as_percent_of_their_mean_size": 9.5}, "HSE06 against r²SCAN+rVV10": {"on_each_member's_sign": {"agree": 3, "disagree": 0}, "on_each_pair's_order": {"agree": 3, "disagree": 0}, "mean_difference": 0.673, "mean_absolute_difference_as_percent_of_the_mean_size": 28.8, "mean_absolute_difference_in_changes_between_members_as_percent_of_their_mean_size": 6.8}}}, {"quantity": "the barrier to uniform reversal across the cation planes, in meV per formula unit", "methods_and_checks": ["DFT, from structures that the learned potential PET-MAD proposed. Each semilocal functional has its own relaxations, and any other method is a single point on those of r²SCAN+rVV10. A barrier is its top over the starting state, so it leaves out the larger climb from any lower structure on the way. Barriers have no measured values. The nearest checks against measurements follow, for r²SCAN+rVV10. The steepest slope of a uniform reversal's energy against its polarisation, on the route where it's least, against the coercive fields along c of (111) HfO2 films with Ce, Y or Zr: 7.7 times as large on 5 values (mark 50%). This missed our marks. Films switch by nuclei and moving walls."], "members": [{"member": "Si", "r²SCAN+rVV10": 177.8, "r²SCAN": 185.1, "PBEsol": 177.1, "LDA": 173.6, "HSE06": 201.7}, {"member": "Ge", "r²SCAN+rVV10": 123.1, "r²SCAN": 133.9, "PBEsol": 123.3, "LDA": 119.6, "HSE06": 151.6}, {"member": "Sn", "r²SCAN+rVV10": 113.6, "r²SCAN": 126.0, "PBEsol": 116.5, "LDA": 112.0, "HSE06": 145.4}], "agreement": {"margin": 2.0, "all methods": {"on_each_member's_sign": {"agree": 3, "disagree": 0}, "on_each_pair's_order": {"agree": 3, "disagree": 0}}, "r²SCAN against r²SCAN+rVV10": {"on_each_member's_sign": {"agree": 3, "disagree": 0}, "on_each_pair's_order": {"agree": 3, "disagree": 0}, "mean_difference": 10.2, "mean_absolute_difference_as_percent_of_the_mean_size": 7.4, "mean_absolute_difference_in_changes_between_members_as_percent_of_their_mean_size": 7.9}, "PBEsol against r²SCAN+rVV10": {"on_each_member's_sign": {"agree": 3, "disagree": 0}, "on_each_pair's_order": {"agree": 3, "disagree": 0}, "mean_difference": 0.8, "mean_absolute_difference_as_percent_of_the_mean_size": 0.9, "mean_absolute_difference_in_changes_between_members_as_percent_of_their_mean_size": 5.6}, "LDA against r²SCAN+rVV10": {"on_each_member's_sign": {"agree": 3, "disagree": 0}, "on_each_pair's_order": {"agree": 3, "disagree": 0}, "mean_difference": -3.1, "mean_absolute_difference_as_percent_of_the_mean_size": 2.2, "mean_absolute_difference_in_changes_between_members_as_percent_of_their_mean_size": 4.0}, "HSE06 against r²SCAN+rVV10": {"on_each_member's_sign": {"agree": 3, "disagree": 0}, "on_each_pair's_order": {"agree": 3, "disagree": 0}, "mean_difference": 28.1, "mean_absolute_difference_as_percent_of_the_mean_size": 20.3, "mean_absolute_difference_in_changes_between_members_as_percent_of_their_mean_size": 12.3}}}, {"quantity": "the barrier on the lowest free path found, in meV per formula unit", "methods_and_checks": ["DFT, from structures that the learned potential PET-MAD proposed. Each semilocal functional has its own relaxations, and any other method is a single point on those of r²SCAN+rVV10. A barrier is its top over the starting state, so it leaves out the larger climb from any lower structure on the way. On a free path the rows of atoms needn't reverse in step, so its barrier depends on the cell's size. The main method is r²SCAN+rVV10. The other methods have only the saddle that is highest in the main one. Barriers have no measured values. The nearest checks against measurements follow, for r²SCAN+rVV10. The steepest slope of a uniform reversal's energy against its polarisation, on the route where it's least, against the coercive fields along c of (111) HfO2 films with Ce, Y or Zr: 7.7 times as large on 5 values (mark 50%). This missed our marks. Films switch by nuclei and moving walls."], "members": [{"member": "Si", "note": "No value, for a reason that its own record gives."}, {"member": "Ge", "note": "Not every route had a reversed state to search towards. Its own record lists a doubt. In r²SCAN no saddle was found near the free path's top, so it has no value there.", "r²SCAN+rVV10": 38.3, "PBEsol": 36.9, "LDA": 34.8, "HSE06": 50.2}, {"member": "Sn", "note": "Not every route had a reversed state to search towards.", "r²SCAN+rVV10": 32.3, "r²SCAN": 38.8, "PBEsol": 32.6, "LDA": 29.6, "HSE06": 46.2}], "agreement": {"margin": 2.0, "all methods": {"on_each_member's_sign": {"agree": 2, "disagree": 0}, "on_each_pair's_order": {"agree": 1, "disagree": 0}}, "PBEsol against r²SCAN+rVV10": {"on_each_member's_sign": {"agree": 2, "disagree": 0}, "on_each_pair's_order": {"agree": 1, "disagree": 0}, "mean_difference": -0.55, "mean_absolute_difference_as_percent_of_the_mean_size": 2.4, "mean_absolute_difference_in_changes_between_members_as_percent_of_their_mean_size": 28.3}, "LDA against r²SCAN+rVV10": {"on_each_member's_sign": {"agree": 2, "disagree": 0}, "on_each_pair's_order": {"agree": 1, "disagree": 0}, "mean_difference": -3.1, "mean_absolute_difference_as_percent_of_the_mean_size": 8.8, "mean_absolute_difference_in_changes_between_members_as_percent_of_their_mean_size": 13.3}, "HSE06 against r²SCAN+rVV10": {"on_each_member's_sign": {"agree": 2, "disagree": 0}, "on_each_pair's_order": {"agree": 1, "disagree": 0}, "mean_difference": 12.9, "mean_absolute_difference_as_percent_of_the_mean_size": 36.5, "mean_absolute_difference_in_changes_between_members_as_percent_of_their_mean_size": 33.3}}}, {"quantity": "the polarisation that reverses across the cation planes, in μC/cm²", "methods_and_checks": ["DFT, from structures that the learned potential PET-MAD proposed. Each semilocal functional has its own relaxations, and any other method is a single point on those of r²SCAN+rVV10. The nearest checks against measurements follow, for r²SCAN+rVV10. The polarisation by the tetragonal route, against spontaneous ones inferred from Y-doped HfO2 films: 12% off on 3 values (mark 20%). This met our marks. That polarisation, against √3 times the remanent one of (111) HfO2 films with Ce, Y or Zr: 2.1 times as large on 5 values (mark 20%); the changes are 46% off; 2 of 2 go the right way. This missed our marks. A remanent value counts only the part of a film that is polar and switches."], "members": [{"member": "Si", "r²SCAN+rVV10": 75.5, "r²SCAN": 76.9, "PBEsol": 74.4, "LDA": 74.4}, {"member": "Ge", "r²SCAN+rVV10": 71.7, "r²SCAN": 73.5, "PBEsol": 70.5, "LDA": 69.9}, {"member": "Sn", "r²SCAN+rVV10": 65.7, "r²SCAN": 67.5, "PBEsol": 65.3, "LDA": 65.0}], "agreement": {"margin": 0.3, "all methods": {"on_each_member's_sign": {"agree": 3, "disagree": 0}, "on_each_pair's_order": {"agree": 3, "disagree": 0}}, "r²SCAN against r²SCAN+rVV10": {"on_each_member's_sign": {"agree": 3, "disagree": 0}, "on_each_pair's_order": {"agree": 3, "disagree": 0}, "mean_difference": 1.67, "mean_absolute_difference_as_percent_of_the_mean_size": 2.3, "mean_absolute_difference_in_changes_between_members_as_percent_of_their_mean_size": 4.1}, "PBEsol against r²SCAN+rVV10": {"on_each_member's_sign": {"agree": 3, "disagree": 0}, "on_each_pair's_order": {"agree": 3, "disagree": 0}, "mean_difference": -0.9, "mean_absolute_difference_as_percent_of_the_mean_size": 1.3, "mean_absolute_difference_in_changes_between_members_as_percent_of_their_mean_size": 8.2}, "LDA against r²SCAN+rVV10": {"on_each_member's_sign": {"agree": 3, "disagree": 0}, "on_each_pair's_order": {"agree": 3, "disagree": 0}, "mean_difference": -1.2, "mean_absolute_difference_as_percent_of_the_mean_size": 1.7, "mean_absolute_difference_in_changes_between_members_as_percent_of_their_mean_size": 11.2}}}]}